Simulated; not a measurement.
{"property": "capture of carriers at a defect's level", "host": "α-Al₂O₃", "formula": "Al2O3", "space_group": "R-3c", "defect": "Pt on a site of Al", "symbol": "Pt_Al", "level": "(+1/0)", "series": ["Capture at the levels of Pt_Al in α-Al₂O₃", "Capture at the (+1/0) level of Pt_Al in α-Al₂O₃, alone and with a neighbouring defect", "Capture at the (+1/0) level of defects on a site of Al in α-Al₂O₃", "Capture at the (+1/0) level of Pt on a cation's site, in several hosts"], "method": "Every value is calculated by DFT, and not measured, in our plane-wave PAW DFT code. Each is under its method's name: the screened hybrid HSE06; DD-r²SCAN, which is r²SCAN with a share of 1/ε∞ = 0.322 of unscreened exact exchange; the middle-range hybrid HISS; or plain r²SCAN, whose gap is too narrow. The cell has 190 sites, on r²SCAN's lattice, with one mean-value k-point and smooth cutoffs centred on 510 eV (HSE06 and HISS) and 570 eV (DD-r²SCAN and r²SCAN). Each charge's start came from a search of many sites, shapes and spins in r²SCAN and HSE06. HSE06 relaxed those starts. To find two states that a downhill path joins, one charge's structure is then given the other charge and relaxed. Each method relaxed both states at those spins, and followed each along the line through the minima, with closed shells kept unpolarised. Lower electronic states were searched for at both minima's structures, and not at the other points. The points take a looser SCF tolerance than the default, which moved a test's energy by under 0.2 meV. Where the carrier leaves its orbital on the defect, the difference of the two curves is extended as a straight line. Levels have Kumagai and Oba's correction (Phys. Rev. B 89, 195205), and count from that method's own band edges. The ions beyond the cell are added, as a second vibration that a point charge displaces, to the relaxation energies, Huang–Rhys factors, light, barriers and cross-sections. Cross-sections follow Alkauskas, Yan and Van de Walle (Phys. Rev. B 90, 075202), on each method's anharmonic curves. All take HSE06's electron–phonon coupling with the bands within 26 meV of the edge, uncorrected for the cell's charge, and a point charge's Sommerfeld factor at HSE06's harmonic mean mass. That analysis is by our own code. There is no spin–orbit coupling, dispersion term, vibrational entropy or narrowing of the gap by vibrations.", "lab_check": {"result": "This kind missed most of the marks that were set before it was compared with measurements. Only its levels passed. The figures are HSE06's, mostly for Si, Ge and GaN, and no gate oxide or silicon nitride was checked.", "levels": "Passed in HSE06 and DD-r²SCAN, and missed in the other two. 55 of 57 were found, and missed by 0.13 eV on average (10% of the gap), and by up to 0.67. DD-r²SCAN's missed by 0.13, HISS's by 0.18 and r²SCAN's by 0.28. Differences within a host missed by 0.14 eV, which is 90% of their mean size, though those over 0.2 eV had the right sign in 93% of pairs. The only three in oxides (Ga₂O₃ and ZnO) were all about 0.4 eV too shallow (34 to 71% of their depth). HSE06's gaps of GaN and AlN are 8% too narrow, and the other hybrids' 5 to 16% too wide. Oxides' gaps may be further off.", "relaxation_energies": "Missed. 20 were too large by 0.17 eV on average (53% of the measured mean), as an offset and not a factor, and the other hybrids' were larger still. In GaN about 0.07 eV of that comes from how the measured ones are defined. Changes within a host were good to 28%, and those over 0.1 eV had the right sign in 96% of pairs. Ten phonon energies were 37% too low, largely as they leave out the ions beyond the cell.", "light": "Missed. All 16 energies were too low, by 0.45 eV on average (17%; DD-r²SCAN's missed by 12% and HISS's by 11%) and by up to 1.3 in ZnO, though changes over 0.2 eV within a host all had the right sign. Ten widths in GaN were within 11% on average, but their order was unreliable.", "cross_sections": "Missed badly. 30 of 44 got a value. The 16 that release under three times their relaxation energy were off by a median factor of 10, and by up to 10⁵. The other 14 were off by a median factor of about 6,000, and by up to 10¹⁰ or more, nearly all too low, as were all 7 at attractive centres.", "barriers": "Missed. The cross-sections' own had a value for only 11, which missed by 0.02 eV on average, or as much as their size. Of the 16 classical barriers on the curves, 8 were under 0.1 eV, and the rest were 0.12 to 2.3 eV. So a high barrier or a small cross-section here doesn't show that the real capture is slow."}, "known_error": "A random sample, of 69 levels of 25 defects, was repeated in HSE06 in a cell about twice as large, at one k-point. In gaps over 2 eV the levels moved by 0.3% of the gap on average, the relaxation energies by 1.5% of their mean and the barriers by 5% of theirs. In narrower gaps those were 1.3%, 7% and 27%, the last mostly in a few cases. Cross-sections typically moved under twofold, but at worst by over 10⁵ (in Ge). By the later, fuller set of those repeats, about one in nine distances between the minima, and one in seven Huang–Rhys factors, moved by 10% or more. Searching 26 crossings in all coordinates changed their barriers by about 20% of their mean, and lowered 5 by over 0.1 eV. In a small cell, VASP's HSE06 repeated 172 sums of the two relaxation energies to 0.3% of their mean in the wider gaps, and to 0.5% in the narrower. In one more it ended in another electronic state, and was 55% higher. A barrier that rests on an extended curve is rough. Searching 47 defects again, with three times the random moves, found a state that was over 0.1 eV lower at 5 of their 154 stable charges (3%), all in oxides.", "definitions": "Q is the mass-weighted distance along the straight line from the higher charge's minimum (x = 0) to the lower's (x = 1). A charge's relaxation energy is its energy at the other's structure above its own minimum. Its phonon energy is from the cell's curvature along Q about that minimum, and its Huang–Rhys factor counts the phonons in its relaxation. A barrier on the curves is the least classical energy at which the two states meet, with the carrier at its band's edge. Tunnelling or a crossing off the line can make a real activation energy far lower, and a repulsive centre's field adds to it. Marcus's is (released − λ)²/4λ, for the mean relaxation energy λ, where the two are within twofold. A capture is inverted if it releases more than the final charge's relaxation energy. Light's energies are vertical ones, between the level and that band's edge. They're given where they lie in the gap and both charges keep the carrier on the defect, and don't show that it glows. A width is at half height, for a Gaussian. It takes one vibration along the line for all those in the cell, and so is narrower than they would give wherever soft and stiff ones both take part. A cross-section is for direct capture by many phonons alone, into one final structure, and is the coefficient over √(3kT/m), with the density-of-states mass. It leaves out capture through excited or hydrogen-like states, other vibrations, Auger capture and light, so a real one can be far larger. The carrier is taken to be in its band, though many oxides trap holes by themselves. A host's atom between the sites, with an empty site beside it, has sometimes just swung aside by about 1 Å, with its bonds whole. A small v is a vacancy.", "notes_with_values_in_HSE06_unless_they_name_another_method": ["Some of these results are doubtful; see the notes after them."], "band_gap_eV": {"HSE06": 8.11, "DD-r²SCAN": 10.15, "HISS": 9.45, "r²SCAN": 7.15}, "level_above_valence_band_eV": {"HSE06": 4.09, "DD-r²SCAN": 4.93, "HISS": 4.62, "r²SCAN": 3.37}, "distance_between_the_minima_u½Å": {"HSE06": 1.65, "DD-r²SCAN": 1.69, "HISS": 1.69, "r²SCAN": 1.64}, "longest_move_of_an_atom_Å": {"HSE06": 0.2, "DD-r²SCAN": 0.2, "HISS": 0.2, "r²SCAN": 0.19}, "part_of_each_relaxation_energy_from_ions_beyond_the_cell_eV": 0.39, "states": [{"charge": 1, "net_spin_μB": 0, "structure_in_HSE06": "One Pt lies on a 6-fold site of Al, with 6 O at 1.98 Å.", "relaxation_energy_eV": {"HSE06": 1.6, "DD-r²SCAN": 1.71, "HISS": 1.73, "r²SCAN": 1.5}, "phonon_energy_meV": {"HSE06": 66, "DD-r²SCAN": 67, "HISS": 68, "r²SCAN": 63}, "Huang_Rhys_factor": {"HSE06": 22.0, "DD-r²SCAN": 23.0, "HISS": 23.0, "r²SCAN": 21.0}}, {"charge": 0, "net_spin_μB": 1, "structure_in_HSE06": "One Pt lies on a 6-fold site of Al, with 6 O at 2.00 to 2.19 Å.", "relaxation_energy_eV": {"HSE06": 1.67, "DD-r²SCAN": 1.79, "HISS": 1.8, "r²SCAN": 1.57}, "phonon_energy_meV": {"HSE06": 60, "DD-r²SCAN": 61, "HISS": 62, "r²SCAN": 58}, "Huang_Rhys_factor": {"HSE06": 25.0, "DD-r²SCAN": 27.0, "HISS": 27.0, "r²SCAN": 24.0}}], "electron_capture": {"reaction": "Pt_Al(+1) + e⁻ → Pt_Al(0)", "centre": "attractive", "energy_released_eV": {"HSE06": 4.02, "DD-r²SCAN": 5.22, "HISS": 4.83, "r²SCAN": 3.78}, "barrier_rests_on_an_extended_curve_in": "HSE06, DD-r²SCAN, HISS and r²SCAN", "Marcus's_barrier_eV": {"HSE06": 0.87, "DD-r²SCAN": 1.72, "HISS": 1.32, "r²SCAN": 0.82}, "emitted_light_eV": {"HSE06": 2.35, "DD-r²SCAN": 3.43, "HISS": 3.02, "r²SCAN": 2.2}, "its_width_at_0_K_eV": {"HSE06": 0.84, "DD-r²SCAN": 0.87, "HISS": 0.87}, "absorbed_light_that_frees_the_carrier_eV": {"HSE06": 5.63, "DD-r²SCAN": 6.94, "HISS": 6.56, "r²SCAN": 5.28}, "doubts_on_the_cross_section": "An attractive centre often captures much faster through its hydrogen-like states.", "direct_multiphonon_cross_section_at_300_K_cm²": {"HSE06": 1.5e-19, "DD-r²SCAN": 1.1e-24, "HISS": 2.2e-22, "r²SCAN": 2.6e-19}, "its_range_among_the_hybrids_in_decades": 5.1, "in_HSE06": {"coupling_eV_per_u½Å": 0.092, "coupling_taken_at": "Pt_Al(0)", "Sommerfeld_factor_at_300_K": 10.0, "coefficient_at_300_K_cm³_per_s": 2.9e-12, "cross_section_cm²": {"150 K": 1.3e-19, "450 K": 4.2e-19}, "its_activation_energy_near_300_K_eV": 0.04}}, "hole_capture": {"reaction": "Pt_Al(0) + h⁺ → Pt_Al(+1)", "centre": "neutral", "energy_released_eV": {"HSE06": 4.09, "DD-r²SCAN": 4.93, "HISS": 4.62, "r²SCAN": 3.37}, "Marcus's_barrier_eV": {"HSE06": 0.92, "DD-r²SCAN": 1.44, "HISS": 1.15, "r²SCAN": 0.55}, "emitted_light_eV": {"HSE06": 2.49, "DD-r²SCAN": 3.21, "HISS": 2.89, "r²SCAN": 1.87}, "its_width_at_0_K_eV": {"HSE06": 0.77, "DD-r²SCAN": 0.8, "HISS": 0.8, "r²SCAN": 0.74}, "absorbed_light_that_frees_the_carrier_eV": {"HSE06": 5.76, "DD-r²SCAN": 6.72, "HISS": 6.42, "r²SCAN": 4.95}, "direct_multiphonon_cross_section_at_300_K_cm²": {"HSE06": 2e-24, "DD-r²SCAN": "under 1e-24", "HISS": "under 1e-24", "r²SCAN": 1.3e-21}, "in_HSE06": {"coupling_eV_per_u½Å": 0.0053, "coupling_taken_at": "Pt_Al(+1)", "Sommerfeld_factor_at_300_K": 1.0, "coefficient_at_300_K_cm³_per_s": 1.6e-17, "cross_section_cm²": {"150 K": "under 1e-24", "450 K": 9.9e-24}, "its_activation_energy_near_300_K_eV": 0.07}}, "agreement_between_methods": {"the_level_lies": {"in the gap's upper half": "HSE06", "in the gap's lower half": "DD-r²SCAN, HISS and r²SCAN"}, "the_lower_barrier_on_the_curves_is": {"the electron's": "HSE06, DD-r²SCAN and HISS", "the hole's": "r²SCAN"}, "the_electron's_capture_is": {"inverted": "HSE06, DD-r²SCAN, HISS and r²SCAN"}, "the_hole's_capture_is": {"inverted": "HSE06, DD-r²SCAN, HISS and r²SCAN"}, "range_of_λ_among_the_hybrids_as_percent_of_its_mean": 8}, "atoms_in_HSE06": {"orbital_that_takes_the_carrier": "By Löwdin's projections at x = 0.5 and one k-point, which can make like atoms differ, it has 50% on Pt1 (mostly d), 16% on O6 (mostly p) and 16% on O3 (mostly p), and 0% on the half of the atoms that is furthest from the defect.", "bonds_and_near_distances_that_change_most_Å_from_+1_to_0": ["O6–Pt1 1.981 → 2.195", "O3–Pt1 1.980 → 2.139", "O3–Al4 1.960 → 1.856", "Al1–O6 2.064 → 1.962", "Al3–O6 1.892 → 1.810", "Al2–O3 1.992 → 1.919"], "columns": "atom | place at x = 0, in Å from the defect's middle | move to x = 1, in Å | moments at x = 0 and 1, in μB | Bader charges likewise", "nearest_atoms": ["Pt1 | 0.00 0.00 0.00 | 0.01 0.01 0.05 | 0.00 0.60 | 1.66 1.32", "O1 | -0.78 1.55 0.95 | -0.01 0.04 0.02 | 0.00 0.01 | -1.45 -1.50", "O2 | 1.74 -0.10 0.95 | 0.04 -0.01 0.02 | 0.00 0.01 | -1.45 -1.50", "O3 | -0.96 -1.45 0.95 | -0.11 -0.13 0.05 | 0.00 0.14 | -1.45 -1.57", "O5 | 0.78 -1.29 -1.28 | 0.01 0.00 -0.01 | 0.00 0.02 | -1.44 -1.50", "O6 | 0.72 1.32 -1.28 | 0.02 0.10 -0.16 | 0.00 0.15 | -1.44 -1.57", "Al1 | 0.00 0.00 -2.69 | 0.02 0.04 0.07 | 0.00 0.00 | 2.58 2.59", "Al3 | 2.43 1.38 -2.11 | 0.00 0.02 -0.02 | 0.00 0.01 | 2.59 2.59", "Al4 | -2.39 -1.38 2.28 | 0.00 -0.04 0.00 | 0.00 0.00 | 2.59 2.59", "O7 | 1.65 2.63 -3.40 | 0.03 0.03 -0.07 | 0.00 0.01 | -1.72 -1.72"]}, "curves_in_HSE06": {"columns": "x | Q in u½Å | the cell's energy in eV above its own minimum, of Pt_Al(+1) | of Pt_Al(0). Brackets mark a point that the curve leaves out, as one charge's electrons are changing their state there or before it, and a dash one that wasn't obtained.", "points": ["-1.21 | -2.01 | 2.628 | –", "-0.92 | -1.52 | 1.424 | –", "-0.63 | -1.04 | 0.622 | –", "-0.33 | -0.54 | 0.158 | (1.850)", "0.00 | 0.00 | 0.000 | 1.279", "0.25 | 0.41 | 0.085 | 0.703", "0.50 | 0.83 | 0.327 | 0.306", "0.75 | 1.24 | 0.707 | 0.075", "1.00 | 1.65 | 1.210 | 0.000", "1.34 | 2.22 | 2.068 | 0.132", "1.73 | 2.86 | 3.256 | 0.588", "2.14 | 3.54 | 4.694 | 1.387", "2.58 | 4.28 | 6.411 | 2.584"]}, "host_crystal": {"primitive_cell_Å": ["-4.7596 0.0000 0.0000", "2.3798 -4.1219 0.0000", "-2.3798 1.3740 4.3321"], "supercell_matrix": [[-2, -3, -1], [0, 2, -1], [3, 0, -1]], "nearest_image_Å": 12.7, "means_over_directions_in_r²SCAN": {"optical_permittivity": 3.1, "static_permittivity": 10.1, "mean_longitudinal_optical_phonon_meV": 108}, "masses_of_one_band_and_valley_in_HSE06": {"electron": {"density_of_states": 0.38, "harmonic_mean": 0.38}, "hole": {"density_of_states": 2.1, "harmonic_mean": 0.9}}}, "notes_on_the_results": {"notes_with_values_in_HSE06_unless_they_name_another_method": ["In r²SCAN the carrier changes its orbital on the defect between the minima. The curves keep to one orbital, so barriers beyond that change are less sure."]}, "run_times": ["HSE06 relaxation and search for lower electronic states in our DFT code, 3 runs (190 atoms): 20 to 22 s each on one H100.", "HSE06 in our DFT code: both charges' relaxations, the points of both curves, and the searches for lower electronic states (190 atoms): 171 s on one H100.", "HSE06 relaxation of the perfect supercell, and band edges in the primitive cell, in our DFT code (190 atoms): 22 s on one H200.", "HSE06 electron–phonon couplings with the band edges in our DFT code (190 atoms): 109 s on one H100.", "DD-r²SCAN in our DFT code: both charges' relaxations, the points of both curves, and the searches for lower electronic states (190 atoms): 230 s on one H100.", "DD-r²SCAN relaxation of the perfect supercell, and band edges in the primitive cell, in our DFT code (190 atoms): 15 s on one H100.", "HISS in our DFT code: both charges' relaxations, the points of both curves, and the searches for lower electronic states (190 atoms): 210 s on one H100.", "HISS relaxation of the perfect supercell, and band edges in the primitive cell, in our DFT code (190 atoms): 28 s on one H200.", "r²SCAN in our DFT code: both charges' relaxations, the points of both curves, and the searches for lower electronic states (190 atoms): 697 s on 32 vCPUs (AMD EPYC 9755).", "r²SCAN relaxation of the perfect supercell, and band edges in the primitive cell, in our DFT code (190 atoms): 20 s on 32 vCPUs (Intel Xeon)."]}